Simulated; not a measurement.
{"formula": "Zr5Ru4Pt", "space_group": "P4/mmm", "property": "Mössbauer parameters", "of": {"nucleus": "99Ru"}, "method": {"name": "r²SCAN", "program": "dft", "known_error": "In our tests its isomer shifts missed 11 measured ones by 0.06 mm/s on average, of a range of 1.9."}, "notes": ["The parameters are for atoms at rest. Velocities are for the γ ray of 89.4 keV. The coupling is eQVzz, for the excited level's tabulated quadrupole moment Q of +231 mb (Stone, IAEA, INDC(NDS)-0833, 2021). A site's number counts its element's sites in the structure's order.", "The isomer shift is against Ru metal, from the density at the nucleus by a straight line that is fitted to the measured shifts of 11 sites. Four of those are complex ions, which we calculated in salts of our own choice. We haven't compared this nucleus's calculated couplings with measured ones.", "Spin–orbit coupling is left out, which can move the gradients at and beside Pt. In our tests it moved some heavy elements' by next to nothing, and Bi's in Bi₂Se₃ by over half."], "structure": {"cell": {"a": 3.26, "c": 16.548}, "sites": [["Zr", "1a", 0, 0, 0], ["Zr", "2g", 0, 0, 0.1974], ["Zr", "2g", 0, 0, 0.3953], ["Ru", "2h", 0.5, 0.5, 0.0987], ["Ru", "2h", 0.5, 0.5, 0.2962], ["Pt", "1d", 0.5, 0.5, 0.5]], "relaxed_in": "r²SCAN", "starting_structure": "a calculated one from the Alexandria database"}, "values": {"sites": {"Ru1": {"isomer_shift_mm_per_s": -0.05, "quadrupole_coupling_mm_per_s": 0.04, "Vzz_1e21_V_per_m2": 0.5, "asymmetry": 0, "Vzz_axis": "along c"}, "Ru2": {"isomer_shift_mm_per_s": -0.04, "quadrupole_coupling_mm_per_s": 0.1, "Vzz_1e21_V_per_m2": 1.24, "asymmetry": 0, "Vzz_axis": "along c"}}, "mean_isomer_shift_mm_per_s": -0.04}, "ground_state": {"method": "r²SCAN", "program": "dft", "energy_above_hull_meV_per_atom": 65, "magnetic_order": "none"}, "notes_on_the_results": {"notes": ["By Löwdin's projections, Ru1's d orbitals hold 7.44 electrons, and dxy + dx²−y² − (dxz + dyz)/2 − dz² is −0.03, with z along the axis of Vzz; Ru2's d orbitals hold 7.43 electrons, and dxy + dx²−y² − (dxz + dyz)/2 − dz² is −0.04, with z along the axis of Vzz. These counts move charge from anions to cations, so they compare only between sites with like neighbours, and to about 0.03 electron. A positive imbalance makes Vzz more positive, but uneven p orbitals, which aren't counted, often outweigh it."]}, "run_times": {"this_property": ["r²SCAN single point with electric field gradients, 2 runs (10 atoms): 10 s (1,176 k-points) and 18 s (2,352 k-points) on 16 vCPUs (AMD EPYC).", "r²SCAN single point (10 atoms, 484 k-points): 30 s on 4 vCPUs (Intel Xeon).", "Together these used 9.5 vCPU-minutes."]}}